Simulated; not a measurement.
{"formula": "MgRh2RuO6", "space_group": "R3", "property": "refractive index and optical absorption", "method": {"name": "r²SCAN by independent particles, moved to HSE06's gap, without excitons, local fields, phonons or spin–orbit coupling", "program": "dft", "known_error": "We have no test on magnets, and in our tests on 54 other crystals with direct gaps over 1.2 eV, it missed the refractive index measured below the gap by 3% on average."}, "notes": ["The onsets share the error of HSE06's gap. In our one test on a magnet of a 4d or 5d metal HSE06's gap was about 2 eV wider than the measured one, and in 44 magnetic insulators of 3d metals it missed by 0.7 eV on average.", "Coordinates of k are in the reciprocal axes of the conventional cell.", "The remaining notes are on the crystal's structure and ground state.", "r²SCAN can choose the wrong magnetic order, or give one to a crystal that really has none."], "caution": "Some of these results are doubtful; see the notes after them.", "structure": {"cell": {"a": 5.099, "c": 13.978}, "sites": [["Mg", "3a", 0, 0, 0], ["Rh", "3a", 0, 0, 0.1978], ["Rh", "3a", 0, 0, 0.7021], ["Ru", "3a", 0, 0, 0.5087], ["O", "9b", 0.0007, 0.698, 0.6024], ["O", "9b", 0.0069, 0.3148, 0.1047]], "relaxed_in": "r²SCAN", "starting_structure": "a calculated one from the Alexandria database"}, "values": {"refractive_index_at_long_wavelengths": 3.03, "electronic_permittivity": 9.19, "refractive_index_at_589_nm": 3.05, "refractive_index_at_589_nm_by_polarisation": {"across c": 2.93, "along c": 3.29}, "birefringence_at_long_wavelengths": 0.155, "birefringence_at_589_nm": 0.508, "abbe_number": null, "onset_of_direct_absorption_at_1_per_μm_eV": 1.77, "onset_above_band_gap_eV": 0.13, "onset_of_direct_absorption_at_10_per_μm_eV": 1.84, "direct_absorption_at_589_nm_per_μm": 9.5, "efficiency_of_an_ideal_solar_cell_0.5_μm_thick_by_direct_absorption_percent": 24.8}, "ground_state": {"method": "r²SCAN", "program": "dft", "energy_above_hull_meV_per_atom": 40, "magnetic_order": "ferromagnetic"}, "notes_on_the_results": {"notes": ["Every transition is moved up by 1.40 eV, which makes the least direct gap 1.77 eV, as in HSE06. The band gap in HSE06 is 1.64 eV, and without phonons nothing is absorbed between the two.", "The transition across r²SCAN's least direct gap, at a point near k = (0.03, 0.24, 0.7), is weak: its Kane energy 2|p|²/m is 0.02 eV, as a mean over polarisations (0.03 across c and 0.01 along c). No transition at that point up to 3.0 eV higher has a mean Kane energy of 1 eV. But absorption is strong just above that gap, so the transition across the least direct gap doesn't describe the edge.", "The polarisations' onsets lie close together: their spread, from where one reaches 1 per μm to where all do, is 0.01 eV.", "Up to 9 eV, the mean ε₂, smoothed by 0.1 eV, has 5 peaks, of which the lowest in energy and the most prominent are 4.3 at 2.0 eV, 8.4 at 2.9 eV, 11 at 3.9 eV and 6.8 at 8.2 eV.", "Light of 589 nm lies above the direct gap, so the index there is the real part of a complex one, which we haven't tested and which can change fast with the wavelength. The mean index doesn't rise from 656 nm to 486, where it is 3.66 and 3.59, so it has no Abbe number.", "Sunlight (AM1.5G) offers 24.4 mA/cm² above the band gap of 1.64 eV, of which a film 500 nm thick on a mirror, with no reflection at its front, absorbs 20.2 by direct transitions. With only the radiative loss of a perfect absorber with that gap, a film's efficiency would be 24.8%. That is as uncertain as the absorption near the edge.", "The shift exceeds the gap that it corrects, so the strength of the absorption near the edge is uncertain. Where that absorption is strong, the index is uncertain too, even at long wavelengths. In a magnet one shift for all transitions is crude, and those within an ion's own shell, which colour many such crystals, are missing. Its magnetic order, with its orbitals, has less symmetry than the given structure, and so adds to any difference between polarisations. Domains, or warmth, would average that part out.", "The order of its spins splits polarisations that the given structure makes alike, so the spread of the onsets is unsure, and the birefringence may owe something to that order.", "HSE06 can hold up moments and open a false gap in a compound of a 4d or 5d metal that is really a metal, as many ruthenates and molybdates are.", "The remaining notes are on the crystal's structure and ground state.", "A distortion to a lower symmetry strains the crystal by up to 1.1% and shifts atoms by up to 0.04 Å, which is averaged out in the structure that is given.", "Without a U, the gap in r²SCAN of a compound with moments on an open d shell can be several times too narrow.", "The ground state leaves out spin–orbit coupling, which is strong on Ru, and can change or remove the moments, and with them the order and any gap."]}, "run_times": {"this_property": ["HSE06 single point with band energies (10 atoms, 4×4×4 k-mesh, bands at 4 k-points, spin-polarised): 40 s on 16 vCPUs (AMD EPYC).", "r²SCAN single point with independent-particle optics (10 atoms, 392 k-points, 90 bands, k·p interpolation between the k-points, spin-polarised): 72 s on 16 vCPUs (AMD EPYC).", "r²SCAN single point with independent-particle optics (10 atoms, 392 k-points, 1 k-point for the optics, 27 empty bands, spin-polarised): 76 s on 16 vCPUs (AMD EPYC).", "Together these used 50 vCPU-minutes."]}}